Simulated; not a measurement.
{"material": "LaPd₅ on α-Ga₂O₃(0001)", "family": "contacts to zinc oxide and gallium oxide", "design": {"semiconductor": "alpha-Ga2O3", "face": "(0001)", "contact": "LaPd5"}, "name": "LaPd₅ on α-Ga₂O₃(0001)", "semiconductor": "alpha-Ga2O3", "semiconductor_face": "(0001)", "contact": "LaPd5", "contact_structure": "relaxed from COD 1522597", "contact_space_group": "P6/mmm", "spin": "none, so any magnetic order is left out", "terminating_element": null, "segregated_element": null, "method": "Periodic cells of alternating semiconductor and contact, each with two interfaces and its own orientation of the contact, which takes the strain. The learned potential PET-MAD chose each cell's endings and arrangement. Our DFT code then relaxed all but the semiconductor's middle in r²SCAN (PAW, 480 eV). A barrier joins r²SCAN's Fermi level to the bulk's HSE06 band edges through the electrostatic potential in that middle, with spin–orbit coupling in the valence edge. It and the interface energy are means of the cell's two interfaces. The interface energy is against the bulk semiconductor and the strained contact, whose strain energy is the learned potential's, at the chemical potentials given, which are in the middle of any range that is left free, and against the pure element for any added atoms. That with no reservoir has each cell at the potentials that favour it least, of those that the two crystals allow. A relaxation has settled once its forces are under 0.12 eV/Å and the next step promises under 0.03 eV, or once they are under 0.35 eV/Å and two steps have gained under 0.03 eV.", "check_against_measurements": {"summary": "This method failed its comparison with measurements on such contacts. Against published electron barriers of 28 contacts on ZnO and β-Ga₂O₃, it was 0.57 eV off (root mean square), and 0.28 eV too low on average. The difference between two contacts was 0.75 eV off, which is worse than the 0.25 eV of predicting none, as it makes barriers vary with the metal far more than measured ones do. Compounds and interface energies are unchecked. That comparison came before the search was made to favour stoichiometric faces, and a rerun of most of its cases was still worse than predicting none. The calculated gaps of ZnO and β-Ga₂O₃ are only 2.50 and 4.19 eV, against a measured 3.35 (as quoted in Allen's thesis, University of Canterbury, 2008) and 4.88 (as quoted by Mock et al., Physical Review B 96, 245205, 2017), so hole barriers are probably too low. So these values are this method's, and aren't known to be a real contact's.", "properties": {}}, "notes": ["every interface is clean and at 0 K; the search lets the outer 3 to 4 Å of each crystal mix, which for a reactive metal can take up most or all of the contact, as that may be only 11 Å thick", "the search is short and can miss the lowest arrangement, and the barriers have no image lowering or band bending", "the k-mesh is shifted to leave out the zone's centre, so states at a band's very edge aren't sampled; a negative barrier means that the Fermi level lies in the band, and its size is rough", "VASP supplied the band edges' small steps from the k-mesh to the true extrema, and the spin–orbit shift", "in choosing the cells, any more or less O than a stoichiometric face has was priced at whichever end of the semiconductor's range of chemical potentials favours it least"], "caution": "Some of these results are doubtful; see the notes after them.", "electron_barrier_eV": 1.26, "hole_barrier_eV": 3.36, "hse06_band_gap_eV": 4.62, "interface_energy_J_per_m2": -0.54, "interface_energy_with_no_reservoir_J_per_m2": -0.03, "values_are": "means over the cells", "cells_without_a_result": 0, "barrier_standard_error_eV": 0.19, "barrier_standard_error_is": "from the 0.27 eV by which such a contact's cells usually scatter", "chemical_potentials_against_the_elements_eV": {"Ga": -2.59, "O": -1.72, "La": -1.82, "Pd": -0.36}, "cells": [{"contact_face": "(10-10)", "contact_strains_percent": [-3.5, -6.7], "area_angstrom2": 43.0, "formula": "Ga44La8O66Pd31", "electron_barrier_eV": 1.27, "hole_barrier_eV": 3.36, "interface_energy_J_per_m2": -0.22, "k_mesh": [6, 4, 1], "largest_force_eV_per_angstrom": 0.079, "relaxation_settled": true, "thickest_mixed_layer_angstrom": 0.0, "contact_atoms": 39, "contact_atoms_over_3.6_angstrom_from_the_semiconductors": 29, "structure_from_the_learned_potential": {"lattice_angstrom": [[4.984, 0.0, 0.0], [0.0, 8.633, 0.0], [0.126, -3.548, 42.39]], "species": ["Pd", "Pd", "Pd", "Pd", "Pd", "Pd", "Pd", "Pd", "Pd", "Pd", "La", "La", "Ga", "Ga", "O", "O", "O", "O", "O", "O", "Ga", "Ga", "Ga", "Ga", "O", "O", "O", "O", "O", "O", "Ga", "Ga", "Ga", "Ga", "O", "O", "O", "O", "O", "O", "Ga", "Ga", "Ga", "Ga", "O", "O", "O", "O", "O", "O", "Ga", "Ga", "Ga", "Ga", "O", "O", "O", "O", "O", "O", "Ga", "Ga", "Ga", "Ga", "O", "O", "O", "O", "O", "O", "Ga", "Ga", "Ga", "Ga", "O", "O", "O", "O", "O", "O", "Ga", "Ga", "Ga", "Ga", "O", "O", "O", "O", "O", "O", "Ga", "Ga", "Ga", "Ga", "O", "O", "O", "O", "O", "O", "Ga", "Ga", "Ga", "Ga", "O", "O", "O", "O", "O", "O", "Ga", "Ga", "Ga", "Ga", "O", "O", "O", "O", "O", "O", "Ga", "Ga", "La", "La", "Pd", "Pd", "Pd", "Pd", "Pd", "Pd", "Pd", "Pd", "Pd", "Pd", "Pd", "La", "La", "Pd", "Pd", "Pd", "Pd", "Pd", "Pd", "Pd", "Pd", "Pd", "Pd", "La", "La"], "cartesian_positions_angstrom": [[3.206, 5.706, -16.572], [3.239, 2.846, -16.567], [3.495, 8.548, -16.528], [0.677, 4.256, -16.524], [0.881, 1.417, -16.478], [1.025, 7.259, -16.459], [4.904, 5.804, -14.448], [2.592, 1.396, -14.379], [2.444, 4.295, -14.341], [0.052, 8.637, -14.29], [0.001, 2.882, -13.271], [2.498, 7.185, -13.267], [2.492, 4.312, -11.886], [0.005, 0.001, -11.856], [3.453, 2.836, -11.251], [0.732, 4.228, -11.251], [3.3, 5.88, -11.253], [0.808, 1.575, -11.245], [3.223, 8.543, -11.245], [0.96, 7.147, -11.244], [0.0, 5.752, -10.34], [2.496, 1.44, -10.339], [0.002, 2.878, -9.856], [2.491, 7.192, -9.855], [4.225, 4.434, -8.995], [4.222, 7.073, -8.997], [4.018, 1.44, -8.997], [1.732, 2.759, -8.995], [1.731, 0.118, -8.995], [1.526, 5.755, -8.995], [2.494, 4.316, -8.134], [-0.0, -0.001, -8.134], [0.001, 5.755, -7.536], [2.491, 1.439, -7.536], [3.251, 3.007, -6.743], [3.472, -0.002, -6.744], [3.248, 5.627, -6.742], [0.759, 7.324, -6.744], [0.981, 4.314, -6.742], [0.755, 1.31, -6.742], [0.0, 2.877, -5.899], [2.493, 7.194, -5.9], [4.984, -0.0, -5.296], [2.492, 4.316, -5.296], [1.739, 8.506, -4.498], [4.225, 1.569, -4.498], [1.514, 2.874, -4.498], [4.232, 4.189, -4.498], [1.733, 5.886, -4.498], [4.006, 7.191, -4.498], [2.492, 1.439, -3.657], [0.0, 5.755, -3.657], [0.0, 2.878, -3.064], [2.492, 7.194, -3.064], [0.757, 4.445, -2.24], [3.249, 2.75, -2.24], [0.979, 1.439, -2.24], [3.249, 0.128, -2.24], [0.757, 7.066, -2.24], [3.471, 5.755, -2.24], [2.492, 4.316, -1.417], [0.0, 0.0, -1.417], [2.492, 1.439, -0.823], [0.0, 5.755, -0.823], [4.228, 1.311, 0.0], [1.736, 3.006, 0.0], [4.005, 4.316, 0.0], [1.736, 5.627, 0.0], [4.228, 7.322, 0.0], [1.513, 8.633, 0.0], [0.0, 2.878, 0.823], [2.492, 7.194, 0.823], [2.492, 4.316, 1.417], [4.984, 8.633, 1.417], [3.249, 5.884, 2.24], [0.757, 4.188, 2.24], [3.471, 2.878, 2.24], [0.757, 1.567, 2.24], [3.249, 8.505, 2.24], [0.979, 7.194, 2.24], [0.0, 5.755, 3.064], [2.492, 1.439, 3.064], [0.0, 2.878, 3.657], [2.492, 7.194, 3.657], [1.733, 2.748, 4.501], [4.232, 4.444, 4.501], [1.514, 5.759, 4.501], [4.225, 7.064, 4.501], [1.739, 0.127, 4.502], [4.006, 1.443, 4.501], [2.494, 4.316, 5.295], [4.983, 8.633, 5.297], [0.002, 5.757, 5.9], [2.49, 1.439, 5.899], [3.246, 3.004, 6.744], [0.98, 4.317, 6.746], [3.252, 5.626, 6.743], [0.76, 7.324, 6.746], [3.471, 0.004, 6.744], [0.758, 1.312, 6.75], [4.981, 2.88, 7.537], [2.497, 7.194, 7.538], [2.49, 4.315, 8.132], [0.004, 8.636, 8.135], [4.222, 4.192, 8.99], [4.018, 7.2, 8.991], [1.727, 5.875, 8.994], [4.226, 1.556, 9.007], [1.533, 2.873, 9.01], [1.73, 8.522, 9.011], [4.981, 5.756, 9.853], [2.499, 1.438, 9.875], [0.003, 2.869, 10.335], [2.493, 7.203, 10.339], [3.467, 5.81, 11.215], [0.715, 4.397, 11.241], [0.812, 7.051, 11.255], [3.221, 0.092, 11.267], [3.308, 2.738, 11.267], [0.956, 1.49, 11.29], [2.492, 4.334, 11.82], [4.989, 8.616, 11.892], [0.006, 5.745, 13.276], [2.489, 1.442, 13.287], [2.469, 4.502, 14.211], [0.037, 8.524, 14.332], [2.548, 7.248, 14.715], [1.342, 2.789, 15.931], [3.877, 1.488, 16.206], [4.019, 4.209, 16.328], [4.366, 7.128, 16.689], [1.521, 5.478, 16.553], [1.518, 0.21, 16.598], [4.737, 5.138, 18.665], [4.711, 0.67, 18.606], [2.364, 7.193, 18.751], [2.326, 2.915, 18.61], [4.853, 7.213, 20.348], [4.791, 2.916, 20.182], [1.396, 5.03, 20.805], [1.375, 0.78, 20.771], [3.887, 5.038, 21.545], [3.863, 0.771, 21.411], [2.356, 7.226, 21.976], [2.352, 2.896, 22.017], [2.096, 5.072, 23.67], [2.369, 0.73, 23.673], [-0.099, 7.271, 23.489], [-0.093, 2.871, 23.522]]}, "structure_relaxed_in_r2scan": {"lattice_angstrom": [[4.984, 0.0, 0.0], [0.0, 8.633, 0.0], [0.223, -3.569, 42.45]], "species": ["Pd", "Pd", "Pd", "Pd", "Pd", "Pd", "Pd", "Pd", "Pd", "Pd", "La", "La", "Ga", "Ga", "O", "O", "O", "O", "O", "O", "Ga", "Ga", "Ga", "Ga", "O", "O", "O", "O", "O", "O", "Ga", "Ga", "Ga", "Ga", "O", "O", "O", "O", "O", "O", "Ga", "Ga", "Ga", "Ga", "O", "O", "O", "O", "O", "O", "Ga", "Ga", "Ga", "Ga", "O", "O", "O", "O", "O", "O", "Ga", "Ga", "Ga", "Ga", "O", "O", "O", "O", "O", "O", "Ga", "Ga", "Ga", "Ga", "O", "O", "O", "O", "O", "O", "Ga", "Ga", "Ga", "Ga", "O", "O", "O", "O", "O", "O", "Ga", "Ga", "Ga", "Ga", "O", "O", "O", "O", "O", "O", "Ga", "Ga", "Ga", "Ga", "O", "O", "O", "O", "O", "O", "Ga", "Ga", "Ga", "Ga", "O", "O", "O", "O", "O", "O", "Ga", "Ga", "La", "La", "Pd", "Pd", "Pd", "Pd", "Pd", "Pd", "Pd", "Pd", "Pd", "Pd", "Pd", "La", "La", "Pd", "Pd", "Pd", "Pd", "Pd", "Pd", "Pd", "Pd", "Pd", "Pd", "La", "La"], "cartesian_positions_angstrom": [[3.23, 5.69, -16.554], [3.213, 2.879, -16.564], [3.452, 8.58, -16.523], [0.706, 4.25, -16.481], [0.889, 1.369, -16.512], [0.984, 7.231, -16.484], [4.929, 5.807, -14.424], [2.566, 1.43, -14.379], [2.454, 4.307, -14.305], [0.05, 8.638, -14.294], [-0.006, 2.881, -13.294], [2.503, 7.197, -13.296], [2.487, 4.317, -11.874], [0.009, -0.001, -11.865], [3.453, 2.842, -11.219], [0.73, 4.224, -11.218], [3.294, 5.886, -11.223], [0.802, 1.574, -11.216], [3.227, 8.542, -11.221], [0.964, 7.151, -11.213], [-0.001, 5.754, -10.332], [2.495, 1.44, -10.334], [0.002, 2.878, -9.873], [2.492, 7.193, -9.874], [4.229, 4.432, -8.969], [4.217, 7.072, -8.971], [4.017, 1.446, -8.97], [1.726, 2.755, -8.968], [1.737, 0.117, -8.971], [1.524, 5.761, -8.968], [2.493, 4.317, -8.14], [0.001, -0.0, -8.141], [0.0, 5.755, -7.54], [2.493, 1.439, -7.541], [3.247, 3.006, -6.722], [3.472, 0.002, -6.722], [3.251, 5.625, -6.72], [0.754, 7.321, -6.722], [0.979, 4.319, -6.721], [0.758, 1.31, -6.722], [0.0, 2.878, -5.902], [2.492, 7.194, -5.902], [4.985, 0.001, -5.304], [2.492, 4.316, -5.303], [1.736, 8.503, -4.48], [4.229, 1.568, -4.48], [1.512, 2.878, -4.48], [4.227, 4.187, -4.479], [1.736, 5.885, -4.48], [4.005, 7.195, -4.481], [2.492, 1.439, -3.657], [0.0, 5.755, -3.657], [0.0, 2.878, -3.064], [2.492, 7.194, -3.064], [0.757, 4.445, -2.24], [3.249, 2.75, -2.24], [0.979, 1.439, -2.24], [3.249, 0.128, -2.24], [0.757, 7.066, -2.24], [3.471, 5.755, -2.24], [2.492, 4.316, -1.417], [0.0, 0.0, -1.417], [2.492, 1.439, -0.823], [0.0, 5.755, -0.823], [4.228, 1.311, 0.0], [1.736, 3.006, 0.0], [4.005, 4.316, 0.0], [1.736, 5.627, 0.0], [4.228, 7.322, 0.0], [1.513, 8.633, 0.0], [0.0, 2.878, 0.823], [2.492, 7.194, 0.823], [2.492, 4.316, 1.417], [4.984, 8.633, 1.417], [3.249, 5.884, 2.24], [0.757, 4.188, 2.24], [3.471, 2.878, 2.24], [0.757, 1.567, 2.24], [3.249, 8.505, 2.24], [0.979, 7.194, 2.24], [0.0, 5.755, 3.064], [2.492, 1.439, 3.064], [0.0, 2.878, 3.657], [2.492, 7.194, 3.657], [1.735, 2.748, 4.482], [4.229, 4.445, 4.481], [1.512, 5.755, 4.48], [4.228, 7.065, 4.481], [1.733, 0.129, 4.48], [4.004, 1.439, 4.481], [2.493, 4.316, 5.302], [4.982, 8.633, 5.304], [0.002, 5.756, 5.902], [2.489, 1.436, 5.902], [3.246, 3.004, 6.719], [0.979, 4.31, 6.72], [3.248, 5.626, 6.719], [0.759, 7.325, 6.723], [3.469, -0.002, 6.723], [0.752, 1.312, 6.725], [4.978, 2.878, 7.538], [2.494, 7.191, 7.541], [2.486, 4.314, 8.137], [0.002, 8.633, 8.14], [4.224, 4.196, 8.958], [4.011, 7.193, 8.962], [1.721, 5.877, 8.964], [4.217, 1.557, 8.975], [1.525, 2.864, 8.976], [1.734, 8.523, 8.981], [4.978, 5.755, 9.865], [2.495, 1.438, 9.886], [-0.001, 2.87, 10.323], [2.487, 7.202, 10.333], [3.455, 5.801, 11.188], [0.713, 4.401, 11.205], [0.798, 7.052, 11.216], [3.219, 0.096, 11.234], [3.298, 2.741, 11.224], [0.952, 1.488, 11.256], [2.484, 4.329, 11.831], [4.985, 8.616, 11.886], [-0.009, 5.741, 13.3], [2.487, 1.466, 13.309], [2.45, 4.444, 14.225], [0.012, 8.531, 14.305], [2.522, 7.233, 14.606], [1.324, 2.81, 16.051], [3.883, 1.474, 16.226], [3.996, 4.224, 16.343], [4.257, 7.149, 16.67], [1.503, 5.552, 16.515], [1.495, 0.164, 16.554], [4.804, 5.157, 18.675], [4.77, 0.691, 18.642], [2.381, 7.225, 18.828], [2.397, 2.913, 18.674], [4.867, 7.224, 20.39], [4.832, 2.936, 20.231], [1.436, 5.054, 20.838], [1.408, 0.787, 20.823], [3.926, 5.058, 21.583], [3.898, 0.784, 21.447], [2.371, 7.24, 22.027], [2.378, 2.915, 22.032], [2.14, 5.067, 23.704], [2.399, 0.757, 23.716], [-0.087, 7.278, 23.555], [-0.074, 2.895, 23.554]]}}, {"contact_face": "(0001)", "contact_strains_percent": [-6.7, -6.7], "area_angstrom2": 43.0, "formula": "Ga40La8O60Pd34", "electron_barrier_eV": 1.25, "hole_barrier_eV": 3.37, "interface_energy_J_per_m2": -0.86, "k_mesh": [6, 4, 1], "largest_force_eV_per_angstrom": 0.074, "relaxation_settled": true, "thickest_mixed_layer_angstrom": 0.0, "contact_atoms": 42, "contact_atoms_over_3.6_angstrom_from_the_semiconductors": 30, "structure_from_the_learned_potential": {"lattice_angstrom": [[4.984, 0.0, 0.0], [0.0, 8.633, 0.0], [-1.705, 0.06, 40.148]], "species": ["Pd", "Pd", "Pd", "Pd", "Pd", "Pd", "Pd", "Pd", "Pd", "Pd", "La", "La", "Ga", "Ga", "O", "O", "O", "O", "O", "O", "Ga", "Ga", "Ga", "Ga", "O", "O", "O", "O", "O", "O", "Ga", "Ga", "Ga", "Ga", "O", "O", "O", "O", "O", "O", "Ga", "Ga", "Ga", "Ga", "O", "O", "O", "O", "O", "O", "Ga", "Ga", "Ga", "Ga", "O", "O", "O", "O", "O", "O", "Ga", "Ga", "Ga", "Ga", "O", "O", "O", "O", "O", "O", "Ga", "Ga", "Ga", "Ga", "O", "O", "O", "O", "O", "O", "Ga", "Ga", "Ga", "Ga", "O", "O", "O", "O", "O", "O", "Ga", "Ga", "Ga", "Ga", "O", "O", "O", "O", "O", "O", "Ga", "Ga", "Ga", "Ga", "O", "O", "O", "O", "O", "O", "Ga", "Ga", "La", "La", "Pd", "Pd", "Pd", "Pd", "Pd", "Pd", "Pd", "Pd", "Pd", "Pd", "Pd", "Pd", "Pd", "Pd", "La", "La", "Pd", "Pd", "Pd", "Pd", "Pd", "Pd", "Pd", "Pd", "Pd", "Pd", "La", "La"], "cartesian_positions_angstrom": [[1.665, 2.859, -14.264], [4.157, 7.175, -14.264], [4.16, 4.324, -14.264], [1.641, 5.753, -14.262], [4.134, 1.436, -14.262], [1.668, 8.641, -14.264], [2.493, 4.313, -12.13], [4.985, 8.63, -12.13], [4.983, 2.876, -12.084], [2.491, 7.192, -12.084], [2.494, 1.44, -11.034], [4.986, 5.756, -11.034], [2.494, 7.195, -9.636], [0.002, 2.878, -9.636], [4.255, 7.106, -9.006], [1.763, 2.789, -9.006], [1.537, 5.714, -9.005], [4.029, 1.397, -9.005], [4.181, 4.448, -9.003], [1.689, 0.131, -9.003], [2.493, 4.316, -8.1], [0.0, -0.0, -8.1], [2.493, 1.438, -7.617], [0.001, 5.755, -7.617], [0.765, 1.32, -6.751], [0.762, 7.311, -6.753], [0.969, 4.318, -6.752], [3.461, 0.002, -6.752], [3.253, 2.994, -6.753], [3.258, 5.636, -6.752], [0.0, 2.878, -5.896], [2.493, 7.194, -5.896], [4.985, -0.0, -5.297], [2.492, 4.316, -5.297], [1.737, 8.504, -4.498], [4.227, 1.568, -4.498], [1.514, 2.876, -4.498], [4.229, 4.188, -4.498], [1.735, 5.885, -4.498], [4.006, 7.193, -4.498], [2.492, 1.439, -3.657], [0.0, 5.755, -3.657], [0.0, 2.878, -3.064], [2.492, 7.194, -3.064], [0.757, 4.445, -2.24], [3.249, 2.75, -2.24], [0.979, 1.439, -2.24], [3.249, 0.128, -2.24], [0.757, 7.066, -2.24], [3.471, 5.755, -2.24], [2.492, 4.316, -1.417], [0.0, 0.0, -1.417], [2.492, 1.439, -0.823], [0.0, 5.755, -0.823], [4.228, 1.311, 0.0], [1.736, 3.006, 0.0], [4.005, 4.316, 0.0], [1.736, 5.627, 0.0], [4.228, 7.322, 0.0], [1.513, 8.633, 0.0], [0.0, 2.878, 0.823], [2.492, 7.194, 0.823], [2.492, 4.316, 1.417], [4.984, 8.633, 1.417], [3.249, 5.884, 2.24], [0.757, 4.188, 2.24], [3.471, 2.878, 2.24], [0.757, 1.567, 2.24], [3.249, 8.505, 2.24], [0.979, 7.194, 2.24], [0.0, 5.755, 3.064], [2.492, 1.439, 3.064], [0.0, 2.878, 3.657], [2.492, 7.194, 3.657], [1.733, 2.747, 4.498], [4.23, 4.444, 4.498], [1.514, 5.758, 4.497], [4.225, 7.064, 4.498], [1.738, 0.128, 4.498], [4.007, 1.441, 4.497], [2.492, 4.316, 5.297], [4.984, 8.633, 5.296], [0.0, 5.756, 5.899], [2.493, 1.439, 5.9], [3.248, 3.007, 6.742], [0.756, 7.323, 6.742], [0.981, 4.319, 6.743], [3.473, 8.635, 6.742], [0.758, 1.309, 6.742], [3.25, 5.626, 6.743], [0.001, 2.878, 7.537], [2.493, 7.195, 7.537], [4.985, 0.001, 8.134], [2.493, 4.317, 8.134], [4.02, 7.194, 8.997], [4.224, 4.199, 8.996], [1.528, 2.877, 8.997], [1.731, 8.515, 8.996], [4.222, 1.559, 8.996], [1.729, 5.875, 8.996], [2.493, 1.439, 9.856], [0.001, 5.756, 9.855], [2.493, 7.195, 10.339], [0.001, 2.878, 10.34], [0.732, 4.405, 11.245], [3.224, 0.088, 11.245], [0.958, 1.482, 11.247], [3.451, 5.799, 11.247], [3.299, 2.748, 11.25], [0.807, 7.064, 11.25], [2.494, 4.318, 11.872], [0.001, 8.635, 11.872], [2.494, 1.439, 13.269], [4.986, 5.755, 13.269], [2.483, 4.307, 14.324], [4.975, 8.624, 14.324], [2.501, 7.189, 14.378], [0.009, 2.872, 14.378], [4.059, 1.454, 16.488], [1.567, 5.771, 16.488], [4.132, 4.364, 16.503], [1.64, 8.68, 16.503], [4.139, 7.203, 16.518], [1.646, 2.886, 16.518], [3.28, 2.933, 18.74], [0.788, 7.25, 18.74], [3.284, 0.049, 18.743], [0.792, 4.366, 18.743], [0.782, 1.486, 19.099], [3.274, 5.802, 19.099], [3.286, 1.489, 21.189], [0.794, 5.806, 21.188], [2.031, 7.968, 21.195], [4.523, 3.652, 21.195], [2.03, 3.64, 21.202], [4.522, 7.957, 21.202], [3.279, 2.932, 23.661], [0.787, 7.248, 23.661], [3.278, 0.055, 23.648], [0.786, 4.372, 23.648], [0.785, 1.49, 23.28], [3.277, 5.807, 23.28]]}, "structure_relaxed_in_r2scan": {"lattice_angstrom": [[4.984, 0.0, 0.0], [0.0, 8.633, 0.0], [-1.714, 0.055, 40.116]], "species": ["Pd", "Pd", "Pd", "Pd", "Pd", "Pd", "Pd", "Pd", "Pd", "Pd", "La", "La", "Ga", "Ga", "O", "O", "O", "O", "O", "O", "Ga", "Ga", "Ga", "Ga", "O", "O", "O", "O", "O", "O", "Ga", "Ga", "Ga", "Ga", "O", "O", "O", "O", "O", "O", "Ga", "Ga", "Ga", "Ga", "O", "O", "O", "O", "O", "O", "Ga", "Ga", "Ga", "Ga", "O", "O", "O", "O", "O", "O", "Ga", "Ga", "Ga", "Ga", "O", "O", "O", "O", "O", "O", "Ga", "Ga", "Ga", "Ga", "O", "O", "O", "O", "O", "O", "Ga", "Ga", "Ga", "Ga", "O", "O", "O", "O", "O", "O", "Ga", "Ga", "Ga", "Ga", "O", "O", "O", "O", "O", "O", "Ga", "Ga", "Ga", "Ga", "O", "O", "O", "O", "O", "O", "Ga", "Ga", "La", "La", "Pd", "Pd", "Pd", "Pd", "Pd", "Pd", "Pd", "Pd", "Pd", "Pd", "Pd", "Pd", "Pd", "Pd", "La", "La", "Pd", "Pd", "Pd", "Pd", "Pd", "Pd", "Pd", "Pd", "Pd", "Pd", "La", "La"], "cartesian_positions_angstrom": [[1.66, 2.867, -14.243], [4.152, 7.184, -14.243], [4.172, 4.317, -14.242], [1.66, 5.77, -14.246], [4.152, 1.453, -14.246], [1.68, 8.634, -14.242], [2.491, 4.323, -12.117], [4.984, 8.64, -12.117], [4.982, 2.877, -12.054], [2.49, 7.194, -12.054], [2.491, 1.439, -11.043], [4.983, 5.755, -11.043], [2.491, 7.193, -9.62], [-0.001, 2.876, -9.62], [4.254, 7.099, -8.965], [1.762, 2.782, -8.965], [1.529, 5.715, -8.963], [4.021, 1.398, -8.964], [4.186, 4.45, -8.965], [1.694, 0.134, -8.964], [2.492, 4.316, -8.082], [0.0, -0.001, -8.082], [2.492, 1.438, -7.615], [-0.0, 5.754, -7.615], [0.768, 1.318, -6.72], [0.758, 7.308, -6.72], [0.966, 4.322, -6.72], [3.458, 0.005, -6.72], [3.25, 2.992, -6.72], [3.26, 5.635, -6.72], [0.0, 2.877, -5.893], [2.492, 7.194, -5.893], [4.984, -0.0, -5.294], [2.492, 4.316, -5.294], [1.734, 8.505, -4.478], [4.228, 1.566, -4.478], [1.514, 2.879, -4.478], [4.227, 4.188, -4.479], [1.736, 5.882, -4.478], [4.006, 7.195, -4.478], [2.492, 1.439, -3.657], [0.0, 5.755, -3.657], [0.0, 2.878, -3.064], [2.492, 7.194, -3.064], [0.757, 4.445, -2.24], [3.249, 2.75, -2.24], [0.979, 1.439, -2.24], [3.249, 0.128, -2.24], [0.757, 7.066, -2.24], [3.471, 5.755, -2.24], [2.492, 4.316, -1.417], [0.0, 0.0, -1.417], [2.492, 1.439, -0.823], [0.0, 5.755, -0.823], [4.228, 1.311, 0.0], [1.736, 3.006, 0.0], [4.005, 4.316, 0.0], [1.736, 5.627, 0.0], [4.228, 7.322, 0.0], [1.513, 8.633, 0.0], [0.0, 2.878, 0.823], [2.492, 7.194, 0.823], [2.492, 4.316, 1.417], [4.984, 8.633, 1.417], [3.249, 5.884, 2.24], [0.757, 4.188, 2.24], [3.471, 2.878, 2.24], [0.757, 1.567, 2.24], [3.249, 8.505, 2.24], [0.979, 7.194, 2.24], [0.0, 5.755, 3.064], [2.492, 1.439, 3.064], [0.0, 2.878, 3.657], [2.492, 7.194, 3.657], [1.736, 2.751, 4.478], [4.228, 4.444, 4.478], [1.514, 5.755, 4.478], [4.228, 7.067, 4.478], [1.735, 0.128, 4.478], [4.006, 1.439, 4.479], [2.492, 4.317, 5.301], [4.984, 8.634, 5.301], [-0.0, 5.756, 5.899], [2.491, 1.439, 5.899], [3.25, 3.006, 6.717], [0.758, 7.323, 6.717], [0.977, 4.314, 6.717], [3.47, 8.632, 6.718], [0.755, 1.312, 6.719], [3.248, 5.629, 6.718], [-0.001, 2.878, 7.535], [2.491, 7.194, 7.535], [4.984, -0.0, 8.134], [2.492, 4.316, 8.134], [4.017, 7.187, 8.961], [4.227, 4.202, 8.96], [1.526, 2.87, 8.96], [1.735, 8.519, 8.96], [4.216, 1.56, 8.961], [1.724, 5.876, 8.961], [2.492, 1.439, 9.858], [-0.0, 5.755, 9.858], [2.492, 7.194, 10.325], [0.0, 2.878, 10.325], [0.73, 4.412, 11.207], [3.222, 0.096, 11.207], [0.962, 1.478, 11.209], [3.454, 5.794, 11.209], [3.292, 2.744, 11.209], [0.8, 7.061, 11.209], [2.491, 4.316, 11.866], [-0.001, 8.633, 11.866], [2.495, 1.439, 13.288], [4.987, 5.756, 13.288], [2.484, 4.311, 14.301], [4.976, 8.627, 14.301], [2.504, 7.19, 14.359], [0.012, 2.873, 14.359], [4.072, 1.457, 16.476], [1.58, 5.773, 16.476], [4.125, 4.36, 16.489], [1.633, 8.677, 16.489], [4.136, 7.217, 16.503], [1.644, 2.9, 16.503], [3.284, 2.933, 18.724], [0.792, 7.25, 18.724], [3.286, 0.054, 18.726], [0.794, 4.37, 18.726], [0.785, 1.492, 19.113], [3.277, 5.808, 19.113], [3.283, 1.49, 21.18], [0.791, 5.807, 21.18], [2.033, 7.968, 21.184], [4.525, 3.652, 21.184], [2.034, 3.646, 21.193], [4.526, 7.962, 21.193], [3.281, 2.934, 23.65], [0.789, 7.25, 23.65], [3.278, 0.055, 23.65], [0.786, 4.372, 23.65], [0.787, 1.494, 23.249], [3.28, 5.81, 23.249]]}}], "notes_on_the_results": {"notes": ["a negative interface energy may mean that the two crystals gain by reacting, or may come from where a free chemical potential was put in its range. The barrier is that of the arrangements found, and another search could give a different one", "the search could add or remove atoms at the chemical potentials given, as if from a reservoir, and the interface energy includes what that gained; had the two crystals been their only source, with pure elements left over, the same cells would give −0.03 J/m², or less if those elements reacted in turn"]}, "run_times": ["structure search with the learned potential PET-MAD, 2 runs (142 to 149 atoms): 699 to 758 s each on 16 vCPUs (AMD EPYC).", "r²SCAN relaxation in our DFT code, 2 runs (142 to 149 atoms): 440 to 1,278 s each on 16 vCPUs (AMD EPYC, Intel Xeon).", "r²SCAN single point in our DFT code (149 atoms): 996 s on 16 vCPUs (Intel Xeon).", "r²SCAN single point in our DFT code (142 atoms): 584 s on 16 vCPUs (Intel Xeon)."]}